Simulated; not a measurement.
{"property": "how strain changes a hop's barrier", "host": "zinc-blende ZnS", "formula": "ZnS", "defect": "Mg on a site of Zn paired with a vacancy of Zn", "symbol": "Mg_Zn–v_Zn", "method": "Plane-wave PAW DFT, in a supercell of 256 sites with one k-point away from Γ, Gaussian smearing of 0.01 eV and no symmetry, at 0 K and without vibrations, dispersion or spin–orbit coupling. The starts are the lowest form and the highest saddle of the lowest path for long-range travel that a search with elastic bands had found in r²SCAN, without strain and with an older build. That path keeps the vacancy within 5.3 Å of the guest. r²SCAN relaxed the atoms to 0.005 eV/Å without strain, and to 0.01 at each strain of the series. The saddle, to twice those forces, came from a minimum-mode search that tested its curvature and order once but not its ends, and was mostly followed by relaxations across that mode and our own Newton steps along it. HSE06 and PBEsol each moved the atoms again, without strain. Each method has its own lattice and elastic constants, and its cutoff's middle is 450 eV in r²SCAN, 390 eV in HSE06 and 390 eV in PBEsol. Each relaxed cell was searched for lower electronic states. A strained one starts from the unstrained structure and magnetic order, so another form may come lower under strain. Dipoles come from the stress less the perfect supercell's, averaged over the defect's own symmetry. Charged formation energies have Kumagai and Oba's correction, with r²SCAN's static permittivity and its slope in the strain. Their dipoles take the band edge's own slope, in place of the program's estimated offset. A barrier is a plain difference of energies.", "known_error": "This kind missed its check against measurements. The main methods missed five measured migration volumes, all small, by 93% of their mean size on average. Only one was in a host with a gap, germanium, where r²SCAN has the right sign but over twice the size. No saddle's anisotropy was checked. A migration volume can depend on the supercell's size, mostly in oxides and Ge. In r²SCAN a larger supercell changed 13 of 77 migration volumes by over 10% and 0.5 Å³, with a median of 19% among those. Ten of them were among the 32 in oxides, and two among the five in Ge.", "definitions": "Strain and stress are positive in tension. The conventional cell's a lies along x and its b in the plane of x and y, and tensors are listed as xx, yy, zz, yz, xz and xy. The elastic dipole is minus the formation energy's slope in the strain, with the atoms' chemical potentials fixed. The relaxation volume is that energy's slope in the pressure, where 1 Å³ is 6.24 meV/GPa. It's the crystal's change of volume at a fixed number of sites. An atom's listed neighbours are only its nearest, and may leave out bonds that are over about a tenth longer. So these volumes and the series leave out the new site that a vacancy's atom may take elsewhere, which its formation volume and enthalpy would include. A charged defect's values depend on where its electrons go, and have the Fermi level tied to the valence band's top unless they name the conduction band. Where a strain splits either edge, dipoles and slopes take its mean. The barrier is the saddle's energy over the lowest form's, which needn't lie beside it, and leaves out the defect's formation. The migration dipole is the saddle's less the mean over the lowest form's orientations, and a positive migration volume means that pressure raises the barrier. Under biaxial strain the crystal is a film on the named plane with a free face, and under uniaxial stress a bar along the named direction with free sides, both by linear elasticity. Slopes are for the printed orientation under each equivalent plane or direction. The series takes at each sign the one that lowers the energy most, as if the defect could turn, and does so for the form and the saddle separately, so it gives the easiest copy of this hop, which needn't be enough for long-range travel. The barrier's slopes hold only while a strain splits the lowest form's orientations by less than kT.", "notes": ["Another saddle on the path lay within 0.15 eV of this one, and could become the highest under strain.", "This charge needn't be the stable one at a given Fermi level."], "host_crystal": {"space_group": "F-43m", "a_b_c_Å": {"r²SCAN": [5.39, 5.39, 5.39], "HSE06": [5.425, 5.425, 5.425], "PBEsol": [5.357, 5.357, 5.357]}, "volume_per_atom_Å3": {"r²SCAN": 19.58, "HSE06": 19.96, "PBEsol": 19.21}, "bulk_modulus_GPa": {"r²SCAN": 79, "HSE06": 75, "PBEsol": 79}, "elastic_constants_in_r²SCAN_GPa": {"C11": 107, "C12": 64, "C44": 50}, "band_gap_eV": {"r²SCAN": 2.71, "HSE06": 3.28, "PBEsol": 2.09}, "gap_under_pressure_meV_per_GPa": {"r²SCAN": 58.5, "HSE06": 63.2, "PBEsol": 54.6}}, "lowest_form": {"charge": -2, "net_spin_μB": 0, "structure_in_r²SCAN": {"point_group_within_0.04_Å": "m", "in_words": "One Mg has 4 S at 2.35 to 2.46 Å, and lies on a site of Zn, which in the perfect crystal has 4 neighbours at a mean 2.33 Å. A site of Zn, which in the perfect crystal has 4 neighbours at a mean 2.33 Å, is empty, with 4 S at 2.22 to 2.26 Å from its middle.", "nearest_atoms_Å": ["Mg 1.31 -1.31 -0.02", "S -0.07 0.07 -1.34", "S -2.62 2.62 -1.28", "S -2.61 0.01 1.33", "S -0.01 2.61 1.33", "S -0.01 -2.77 1.42", "S 2.77 0.01 1.42", "S 2.77 -2.77 -1.36"]}, "Bader_charges_and_volumes_in_r²SCAN": "Mg +1.67 e and 6.2 Å³; the perfect host's S -0.97 e and 26.1 Å³; the perfect host's Zn +0.97 e and 13.1 Å³", "elastic_dipole_eV": {"r²SCAN": [-1.8, -1.8, -1.3, -0.1, 0.1, 0.3], "HSE06": [-1.2, -1.2, -0.7, -0.1, 0.1, 0.3], "PBEsol": [-2.8, -2.8, -2.3, -0.1, 0.1, 0.3]}, "relaxation_volume_Å3": {"r²SCAN": -3.3, "HSE06": -2.2, "PBEsol": -5.3}, "relaxation_volume_with_the_Fermi_level_at_the_conduction_band_Å3": {"r²SCAN": -22.0, "HSE06": -22.4, "PBEsol": -22.8}}, "saddle": {"charge": -2, "net_spin_μB": 0, "structure_in_r²SCAN": {"point_group_within_0.04_Å": "m", "in_words": "One Mg has 4 S at 2.37 to 2.46 Å, and lies 0.20 Å from a site of Zn, which in the perfect crystal has 4 neighbours at a mean 2.33 Å. One Zn lies between the sites, with 1 S at 2.19 Å and 2 S at 2.63 Å. A site of Zn, which in the perfect crystal has 4 neighbours at a mean 2.33 Å, is empty, with 3 S at 2.22 to 2.28 Å and 1 S at 2.48 Å from its middle. A site of Zn, which in the perfect crystal has 4 neighbours at a mean 2.33 Å, is empty, with 3 S at 2.22 to 2.28 Å and 1 S at 2.49 Å from its middle.", "nearest_atoms_Å": ["Mg 2.00 -1.08 -1.08", "Zn -0.27 0.37 0.37", "S -2.46 0.36 0.35", "S 0.45 0.36 -2.20", "S 0.45 -2.20 0.36", "S -2.17 -2.28 2.99", "S -2.17 2.99 -2.28", "S 0.49 0.39 2.89", "S 0.49 2.89 0.39", "S 3.34 -2.46 -2.46", "S 3.28 0.40 0.40"]}, "Bader_charges_and_volumes_in_r²SCAN": "Mg +1.66 e and 6.0 Å³; Zn +1.01 e and 12.8 Å³", "elastic_dipole_eV": {"r²SCAN": [0.7, -5.0, -5.0, 2.0, -0.1, -0.1], "HSE06": [1.2, -4.4, -4.4, 1.9, -0.1, -0.1], "PBEsol": [-0.4, -5.9, -5.9, 2.1, -0.1, -0.1]}, "relaxation_volume_Å3": {"r²SCAN": -6.3, "HSE06": -5.4, "PBEsol": -8.3}, "relaxation_volume_with_the_Fermi_level_at_the_conduction_band_Å3": {"r²SCAN": -25.0, "HSE06": -25.7, "PBEsol": -25.8}}, "hop": {"largest_moves_between_its_ends": "Zn by (0.0, 2.6, -2.6) Å", "barrier_eV": {"r²SCAN": 1.32, "HSE06": 1.32, "PBEsol": 1.27}, "migration_dipole_eV": {"r²SCAN": [2.3, -3.3, -3.3, 2.0, -0.1, -0.1], "HSE06": [2.3, -3.4, -3.4, 1.9, -0.1, -0.1], "PBEsol": [2.2, -3.3, -3.3, 2.1, -0.1, -0.1]}, "migration_volume_Å3": {"r²SCAN": -3.0, "HSE06": -3.2, "PBEsol": -2.9}, "slopes_of_the_barrier": {"meV_per_%_of_biaxial_strain": {"(0 0 1), (0 1 0)": {"r²SCAN": -30, "HSE06": -29, "PBEsol": -29}, "(1 0 0)": {"r²SCAN": 95, "HSE06": 95, "PBEsol": 92}}, "meV_per_%_of_strain_under_uniaxial_stress": {"[1 1 0], [1 0 1]": {"r²SCAN": -14, "HSE06": -14, "PBEsol": -14}, "[1 -1 0], [1 0 -1]": {"r²SCAN": -16, "HSE06": -15, "PBEsol": -16}, "[0 1 1]": {"r²SCAN": 29, "HSE06": 29, "PBEsol": 26}, "[0 1 -1]": {"r²SCAN": 68, "HSE06": 67, "PBEsol": 68}}}, "classical_rates_with_an_assumed_prefactor_of_1e13_per_s": {"at_400_°C": {"log10_of_hops_per_s": {"r²SCAN": 3.1, "HSE06": 3.2, "PBEsol": 3.5}, "factor_at_1_GPa_of_pressure": {"r²SCAN": 1.4, "HSE06": 1.4, "PBEsol": 1.4}, "range_of_the_methods_in_decades": 0.4}}}, "agreement_of_the_methods": "Each of the defect's volumes and slopes has 3 methods. Of the 11 that aren't close to zero, they agree on every sign, and their range is a median 4% of the largest size.", "series_in_r²SCAN": {"hydrostatic_pressure": {"volume_change_%": [-1.5, 0.0, 1.5], "pressure_GPa": [1.22, 0.0, -1.14], "lowest_form": {"mean_distance_from_Mg_to_its_4_nearest_S_Å": [2.41, 2.422, 2.434], "mean_distance_from_an_empty_site_of_Zn_to_its_neighbours_Å": [2.21, 2.249, 2.289]}, "saddle": {"mean_distance_from_Mg_to_its_4_nearest_S_Å": [2.395, 2.405, 2.415], "mean_distance_from_an_empty_site_of_Zn_to_its_neighbours_less_any_that_has_left_its_site_Å": [2.279, 2.306, 2.333]}, "barrier_eV": [1.295, 1.318, 1.339]}, "biaxial_strain_on_(0 0 1)_unless_another_is_named": {"strain_%": [-2.0, -1.0, 0.0, 1.0, 2.0], "stress_GPa": [-2.03, -0.98, 0.0, 0.92, 1.78], "volume_change_per_unit_strain": 0.8, "lowest_form": {"plane": ["(0 0 1)", "(0 0 1)", null, "(0 1 0)", "(0 1 0)"], "mean_distance_from_Mg_to_its_4_nearest_S_Å": [2.412, 2.417, 2.422, 2.429, 2.436], "mean_distance_from_an_empty_site_of_Zn_to_its_neighbours_Å": [2.213, 2.231, 2.249, 2.271, 2.294]}, "saddle": {"plane": ["(1 0 0)", "(1 0 0)", null, "(0 0 1)", "(0 0 1)"], "mean_distance_from_Mg_to_its_4_nearest_S_Å": [2.395, 2.4, 2.405, 2.41, 2.416], "mean_distance_from_an_empty_site_of_Zn_to_its_neighbours_less_any_that_has_left_its_site_Å": [2.278, 2.292, 2.306, 2.321, 2.338]}, "barrier_eV": [1.14, 1.229, 1.318, 1.284, 1.235]}, "uniaxial_stress_along_[1 1 0]_unless_another_is_named": {"strain_%": [-1.0, 0.0, 1.0], "stress_GPa": [-0.99, 0.0, 0.96], "volume_change_per_unit_strain": 0.41, "lowest_form": {"direction": ["[1 -1 0]", null, "[0 1 -1]"], "mean_distance_from_Mg_to_its_4_nearest_S_Å": [2.42, 2.422, 2.426], "mean_distance_from_an_empty_site_of_Zn_to_its_neighbours_Å": [2.24, 2.249, 2.262]}, "saddle": {"direction": ["[0 1 -1]", null, "[1 -1 0]"], "mean_distance_from_Mg_to_its_4_nearest_S_Å": [2.403, 2.405, 2.407], "mean_distance_from_an_empty_site_of_Zn_to_its_neighbours_less_any_that_has_left_its_site_Å": [2.297, 2.306, 2.313]}, "barrier_eV": [1.255, 1.318, 1.303]}}, "run_times": ["r²SCAN relaxation and search for lower states of the perfect supercell, in the DFT code (256 atoms): 191 s on 32 vCPUs (AMD EPYC).", "r²SCAN relaxation and search for lower states, in the DFT code (255 atoms): 242 s on 32 vCPUs (AMD EPYC 9755).", "r²SCAN relaxations and searches for lower states under strain of the perfect supercell, in the DFT code, 6 runs (256 atoms): 303 to 923 s each on 32 vCPUs (AMD EPYC, Intel Xeon).", "r²SCAN relaxations and searches for lower states under strain, in the DFT code (255 atoms): 2,087 s on 32 vCPUs (AMD EPYC 9755).", "r²SCAN saddle search and search for lower states, in the DFT code (255 atoms): 1,098 s on 32 vCPUs (AMD EPYC 9755).", "r²SCAN saddle searches and searches for lower states under strain, in the DFT code (255 atoms): 1,957 s on 32 vCPUs (AMD EPYC 9755).", "HSE06 relaxation and search for lower states of the perfect supercell, in the DFT code (256 atoms): 50 s on one H200.", "HSE06 relaxation and search for lower states, in the DFT code (255 atoms): 59 s on one H100.", "HSE06 saddle search and search for lower states, in the DFT code (255 atoms): 59 s on one H100.", "PBEsol relaxation and search for lower states of the perfect supercell, in the DFT code (256 atoms): 278 s on 16 vCPUs (Intel Xeon).", "PBEsol relaxation and search for lower states, in the DFT code (255 atoms): 384 s on 16 vCPUs (AMD EPYC 9755).", "PBEsol saddle search and search for lower states, in the DFT code (255 atoms): 375 s on 16 vCPUs (AMD EPYC 9755)."]}